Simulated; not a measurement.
{"formula": "K2GaNpO6", "space_group": "Fm-3m", "property": "effective masses", "method": {"name": "r²SCAN without spin–orbit coupling or phonons, as the bare bands' conductivity masses, averaged over each edge's carriers at 300 K", "program": "The DFT code and BoltzTraP2 26.3.1"}, "notes": ["The distance to the next band is the least at one k-point, among the states within 0.1 eV of the edge.", "Values are capped at 50 mₑ. A heavier mass is only rough, and the interpolation's noise can make it far too light.", "In reality an actinide's 5f bands are much changed by spin–orbit coupling and by correlation, which are left out, so the figures for any edge that is made of them are only a rough guide.", "Coordinates of k are in the reciprocal axes of the conventional cell.", "The remaining notes are on the crystal's structure and ground state.", "Where empty 5f levels set the gap, that in r²SCAN can be far narrower than a hybrid functional's, and we haven't tested it against measurement.", "With spin–orbit coupling a gap in r²SCAN is usually too narrow, so it needn't be nearer the real one than the gap without."], "caution": "Some of these results are doubtful; see the notes after them.", "structure": {"cell": {"a": 8.052}, "sites": [["K", "8c", 0.25, 0.25, 0.25], ["Ga", "4a", 0, 0, 0], ["Np", "4b", 0.5, 0.5, 0.5], ["O", "24e", 0.2491, 0, 0]], "relaxed_in": "r²SCAN", "starting_structure": "a calculated one from the Alexandria database"}, "values": {"electron_mass_mₑ": "over 50", "electron_density_of_states_mass_mₑ": "over 50", "conduction_bottom_at": "Γ", "distance_to_the_next_conduction_band_eV": 0.83, "hole_mass_mₑ": 6.7, "hole_density_of_states_mass_mₑ": 26, "effective_density_of_valence_states_at_300_K_per_cm3": 3.4e+21, "valence_top_at": "near k = (0.66, 0.66, 0)", "distance_to_the_next_valence_band_eV": 0.0}, "ground_state": {"method": "r²SCAN", "program": "dft", "energy_above_hull_meV_per_atom": 81, "magnetic_order": "none"}, "notes_on_the_results": {"notes": ["Electrons, whose edge lies at Γ: 1500 mₑ in all directions. Their density-of-states mass, with all bands and valleys, is 53 mₑ. At the edge's own wavevector, the next band lies 1.03 eV higher. Among the states within 0.1 eV of the edge, that vertical distance falls to about 0.83 eV.", "HSE06 puts the valence top at Γ, so the holes' masses may differ from these.", "With spin–orbit coupling the conduction bottom is at X, so the electrons' masses may differ from these.", "The gap of these bands, 1.13 eV, is well under HSE06's with spin–orbit coupling, 2.31, so their edges may be other states than the real ones, or have other shapes."], "on_the_method": {"known_error": "We have no test on bands as narrow as its electrons' and holes', whose masses depend strongly on the functional, and whose real carriers often hop as small polarons."}}, "run_times": {"this_property": ["r²SCAN single point with band energies, 4 runs (10 atoms, 4×4×4 k-mesh): from 5 s (bands at 1 k-point) to 14 s (bands at 127 k-points) on 4 vCPUs (Intel Xeon), summing to 31 s.", "r²SCAN single point with band energies, 3 runs (10 atoms, 4×4×4 k-mesh): from 5 s to 9 s (both of those: bands at 320 k-points) on 16 vCPUs, summing to 22 s.", "BoltzTraP2, band interpolation and Boltzmann transport (10 atoms, 5 bands, 352 irreducible k-points): 15 s on 4 vCPUs (Intel Xeon).", "Together these used 8.9 vCPU-minutes."]}}